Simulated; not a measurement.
{"formula": "ZrNi6Sn", "space_group": "P4/mmm", "property": "band gap", "method": {"name": "HSE06, without phonons or spin–orbit coupling", "program": "dft", "known_error": "In our tests HSE06 closed several narrow gaps, of up to 0.3 eV, and an optical one of 0.75 eV. A zero can also be false where the real crystal has a lower symmetry."}, "structure": {"cell": {"a": 3.714, "c": 7.35}, "sites": [["Zr", "1a", 0, 0, 0], ["Ni", "1c", 0.5, 0.5, 0], ["Ni", "1d", 0.5, 0.5, 0.5], ["Ni", "4i", 0, 0.5, 0.2514], ["Sn", "1b", 0, 0, 0.5]], "relaxed_in": "r²SCAN", "starting_structure": "a guess, made by putting other elements into a known structure and scaling its cell"}, "values": {"band_gap_eV": 0.0, "band_gap_with_spin_orbit_eV": null}, "ground_state": {"method": "r²SCAN", "program": "dft", "energy_above_hull_meV_per_atom": 18, "band_gap_eV": 0.0, "band_gap_with_spin_orbit_eV": 0.0, "magnetic_order": "none"}, "notes_on_the_results": {"notes": ["HSE06 with spin–orbit coupling wasn't run, since so plain a metal would have no gap with it either."]}, "run_times": {"this_property": ["HSE06 single point with band energies (8 atoms, 144 k-points, bands at 2 k-points): 22 s on 16 vCPUs (Intel Xeon)."]}}